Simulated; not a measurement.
{"formula": "Hf6WSb2", "space_group": "P-62m", "property": "plasma frequency and Fermi velocity", "method": {"name": "r²SCAN", "program": "The DFT code and BoltzTraP2 26.3.1", "known_error": "In our tests on 28 metals, its plasma frequencies missed the measured ones by 13% in the median and were mostly too high, most of all in the magnets Fe and FeSn, at 1.7 and 2.6 times the measured."}, "notes": ["BoltzTraP2 interpolated the bands from 247 irreducible k-points. The sums over the Fermi surface are at 300 K, without spin–orbit coupling. The plasma frequency is Drude's, unscreened. All electrons are taken to have one mean free path λ, which isn't calculated. Correlations that make electrons heavier are left out."], "structure": {"cell": {"a": 7.779, "c": 3.684}, "sites": [["Hf", "3f", 0.3945, 0, 0], ["Hf", "3g", 0.7488, 0, 0.5], ["W", "1a", 0, 0, 0], ["Sb", "2d", "1/3", "2/3", 0.5]], "relaxed_in": "r²SCAN", "starting_structure": "a calculated one from the Open Quantum Materials Database"}, "values": {"plasma_frequency_eV": 2.24, "rms_fermi_velocity_1e5_m_per_s": 2.57, "resistivity_times_mean_free_path_1e-16_ohm_m2": 27.0, "lowest_plasma_frequency_eV": 1.71, "highest_plasma_frequency_eV": 3.04, "resistivity_times_mean_free_path_along_best_axis_1e-16_ohm_m2": 14.7, "resistivity_times_mean_free_path_along_worst_axis_1e-16_ohm_m2": 46.7}, "ground_state": {"method": "r²SCAN", "program": "dft", "energy_above_hull_meV_per_atom": 83, "magnetic_order": "none"}, "notes_on_the_results": {"notes": ["The plasma frequency is 1.71 eV in the ab plane and 3.04 along c, with a root mean square of 2.24. On their own k-mesh, these sums have 0.63 states per eV and atom at the Fermi level.", "The resistivity times λ is 46.7 × 10⁻¹⁶ Ω m² in the ab plane and 14.7 along c, with a harmonic mean of 27.0."]}, "run_times": {"this_property": ["r²SCAN single point with band energies (9 atoms, 275 k-points, bands at 49 k-points): 44 s on 4 vCPUs (Intel Xeon).", "r²SCAN single point with band energies, 4 runs (9 atoms, 275 k-points): from 22 s (bands at 120 k-points) to 62 s (bands at 320 k-points) on 16 vCPUs (Intel Xeon), summing to 2.9 min.", "BoltzTraP2, band interpolation and Boltzmann transport, 3 runs (9 atoms, 6 bands): from 2 s (49 irreducible k-points) to 2 s (247 irreducible k-points) on 4 vCPUs (AMD EPYC), summing to 6 s.", "Together these used 49 vCPU-minutes."]}}